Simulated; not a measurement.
{"material": "amorphous SiO₂/largely crystalline HfO₂ with an oxide layer of 75% Pa and 25% Nb", "family": "dipole layers between amorphous silica and largely crystalline hafnia", "design": {"dopant": "Nb", "codopant": "Pa", "share": 75}, "added_cations_1e14_per_cm2": {"Nb": 1.81, "Pa": 5.44}, "method": "Learned potentials made this structure. NEP89 quenched the two films, and PET-MAD relaxed them, and then, with every mass set to 25 u, melted the middle of the stack at 5000 K, held it at 3200 K for 4.5 ps, cooled it to 1400 K in 9 ps and then to 100 K, and relaxed it. r²SCAN at 500 eV (PAW, Γ point, dipole correction) then relaxed it for up to 12 steps, towards 0.12 eV/Å. Atoms tagged 0 stayed where the potentials put them, and those tagged 2 moved as one body. The undoped stacks' and crystalline oxides' values were calculated beforehand in the DFT code, with the same PAW files. A threshold shift is the vacuum step of a blank, which is the same stack with a layer of HfO₂, less this stack's.", "check_against_measurements": "This method missed its check: for six elements, differences between mean shifts were 0.32 V off, where 0.25 was allowed and predicting no change gives 0.44. That supports a large change's direction, and not its size. The other quantities are unchecked. No measured shift was compared for Nb. No measured shift was compared for Pa.", "limits": "There is no silicon channel, gate metal or fixed charge, and the layer was put at the interface by hand. The potentials have no explicit long-range electrostatics. PET-MAD's energies favour large dipoles more than r²SCAN's do, so it probably exaggerates differences between layers. The slab's free faces can set its gap. The melt's height is fixed by an assumed volume for each oxide, which the added thickness mostly repeats.", "note": "This is one small glass. Its step scatters from glass to glass by 0.6 to 1.2 V, depending on the layer, so only the mean of many is a prediction. A state's shares are as the DFT code divides it among the atoms, and another division would give other shares.", "zero_of_the_shifts": "The blank only adds HfO₂ to HfO₂, which should shift nothing, yet its vacuum step lies 0.26 ± 0.05 V from that of the stack with no layer, for an unknown cause. So the zero of these shifts is unsure by about that much, and those from the blank were mostly more negative than the measured ones. This layer's mean shift is negative from the blank and positive from the stack with no layer, so the calculation doesn't show which way it moves a threshold.", "threshold_shift_of_all_cells_V": {"mean": -0.155, "standard_error": 0.06, "cells": 128, "mean_from_the_stack_with_no_layer": 0.11}, "r2SCAN": {"vacuum_step_hafnia_less_silica_eV": -2.422, "slab_gap_eV": 3.237, "highest_filled_state_shares": {"O": 0.96, "Si": 0.03, "Hf": 0.0, "Nb": 0.0, "Pa": 0.01}, "lowest_empty_state_shares": {"O": 0.12, "Si": 0.0, "Hf": 0.01, "Nb": 0.0, "Pa": 0.87}, "threshold_shift_V": 0.762, "largest_force_left_eV_per_angstrom": 0.159, "dopants": {"Nb": {"effective_coordination_number": 4.63, "oxygen_bond_angstrom": 1.916, "share_of_its_oxygens_on_Si": 0.0, "share_of_its_oxygens_on_Hf": 0.7}, "Pa": {"effective_coordination_number": 5.18, "oxygen_bond_angstrom": 2.174, "share_of_its_oxygens_on_Si": 0.12, "share_of_its_oxygens_on_Hf": 0.62}}, "Si_O_Si_bridges": 45, "oxygens_on_one_Si": 6, "O_O_bonds": 0}, "structure_from_the_learned_potentials": {"cell_angstrom": [10.5, 10.5, 30.0], "elements": "O O O O O O Si O O O O Si O Si O O O O O O Si Si O O O Si O O Si Si O O Si O O O Si Si O O O Si O Si O Si O O O O O Si Si Si O O Si Si O Si O Si O Si O O O Si O O O Si O Hf Hf O O Hf O Hf Hf O O Hf O O Hf O O O O O Hf Hf Hf O O O O O O Hf O Hf O O O Hf O Hf O Hf Hf Hf O O Hf O O O O O O Hf O O O O O O O O Hf O O O Hf Hf O O Hf Hf O O O O O O O Nb Pa Pa Pa Nb O O O Pa Pa O O O O Pa O O O O O O O O", "tags": "0111001010010010101010111001010000101100101101000110011100100100110111011222112211222222211111112221222212221112211111212111122211211221212221111111111111111111111111111111", "positions_angstrom": [[5.513, 0.102, 5.596], [9.73, 0.506, 9.818], [9.532, 5.885, 12.072], [6.157, 7.237, 10.48], [1.048, 9.253, 6.359], [4.401, 6.578, 8.484], [4.298, 3.909, 9.705], [0.268, 1.223, 5.555], [6.33, 1.616, 12.457], [9.171, 1.807, 7.541], [7.974, 6.078, 5.427], [5.992, 3.201, 12.182], [6.774, 4.021, 6.405], [9.333, 6.546, 8.168], [8.266, 0.024, 11.908], [2.059, 8.61, 8.673], [10.046, 8.679, 11.201], [5.366, 3.629, 8.487], [9.248, 6.715, 9.745], [2.837, 3.448, 9.046], [5.079, 7.709, 9.409], [8.251, 4.642, 6.205], [3.888, 5.272, 10.556], [7.905, 7.764, 12.067], [0.822, 2.305, 19.824], [6.03, 10.327, 8.61], [4.247, 4.987, 6.442], [6.384, 0.31, 10.089], [10.263, 1.562, 8.693], [2.41, 8.493, 10.225], [8.074, 7.434, 7.614], [4.642, 2.486, 6.188], [9.298, 1.867, 5.921], [9.106, 3.44, 5.483], [0.248, 0.531, 12.294], [2.879, 0.58, 6.095], [6.706, 0.248, 11.679], [2.521, 5.704, 11.372], [4.71, 0.629, 8.069], [7.489, 8.835, 5.5], [5.201, 3.68, 13.534], [4.408, 0.924, 6.479], [1.865, 7.079, 10.783], [1.829, 0.591, 11.938], [7.22, 0.104, 7.556], [8.464, 4.942, 12.878], [5.75, 8.758, 8.373], [9.016, 5.047, 7.594], [2.831, 7.26, 6.539], [2.106, 1.956, 11.109], [1.991, 9.84, 10.938], [1.318, 0.357, 6.475], [1.547, 7.996, 7.266], [1.646, 3.188, 10.166], [2.767, 5.937, 12.935], [1.47, 4.508, 11.072], [7.268, 7.373, 6.18], [4.265, 6.544, 6.862], [5.912, 9.444, 12.261], [5.257, 3.793, 6.874], [1.049, 0.831, 8.012], [6.312, 7.853, 11.995], [5.643, 7.14, 6.22], [7.098, 10.354, 5.944], [5.021, 3.081, 10.896], [4.015, 8.475, 10.336], [0.276, 7.023, 7.548], [9.718, 10.289, 11.288], [2.113, 3.246, 17.492], [0.248, 2.92, 9.407], [8.124, 0.929, 5.283], [9.214, 7.268, 11.265], [0.535, 4.836, 18.981], [0.503, 1.833, 24.287], [0.503, 7.088, 24.285], [5.756, 2.986, 24.708], [9.03, 7.109, 20.237], [5.577, 3.348, 19.418], [9.257, 8.237, 24.709], [9.254, 9.673, 23.181], [0.383, 0.514, 20.546], [9.337, 9.751, 21.008], [2.248, 8.235, 24.711], [7.503, 7.089, 24.29], [7.503, 0.583, 22.7], [4.003, 0.583, 22.698], [2.253, 4.422, 23.188], [5.754, 8.237, 24.717], [9.254, 5.795, 24.658], [5.535, 5.906, 15.652], [6.083, 1.508, 19.959], [2.247, 10.193, 20.927], [7.494, 0.252, 20.616], [9.007, 3.174, 15.452], [9.44, 3.34, 19.304], [9.323, 4.676, 21.012], [7.507, 3.31, 22.893], [4.003, 5.835, 22.703], [0.506, 5.826, 22.705], [5.142, 2.916, 17.53], [0.505, 3.3, 22.896], [4.003, 7.086, 24.289], [5.75, 0.545, 24.655], [2.252, 9.67, 23.18], [7.233, 4.251, 11.989], [0.503, 8.55, 22.887], [2.256, 5.793, 24.659], [5.755, 4.426, 23.184], [8.498, 10.224, 17.441], [4.164, 0.413, 20.543], [0.523, 0.243, 15.481], [5.753, 9.674, 23.186], [9.257, 4.424, 23.187], [7.447, 5.857, 20.429], [4.01, 4.732, 19.157], [5.736, 4.586, 21.077], [2.312, 3.625, 19.448], [5.738, 9.865, 21.212], [2.251, 2.982, 24.716], [7.329, 9.156, 19.372], [4.004, 3.308, 22.899], [6.905, 6.54, 18.423], [2.191, 4.768, 21.1], [3.996, 6.163, 20.585], [9.699, 2.635, 17.443], [9.252, 0.543, 24.654], [4.004, 8.557, 22.9], [0.503, 0.576, 22.702], [7.869, 5.91, 14.063], [8.955, 1.654, 20.263], [7.502, 5.836, 22.706], [7.516, 4.085, 19.203], [9.285, 8.698, 18.683], [9.254, 2.985, 24.713], [5.752, 5.795, 24.658], [3.35, 1.879, 15.468], [7.504, 1.839, 24.283], [0.424, 6.209, 20.499], [7.502, 8.557, 22.899], [2.252, 0.54, 24.652], [4.002, 1.835, 24.284], [4.09, 6.5, 14.313], [4.29, 9.612, 19.042], [3.198, 4.872, 15.417], [9.015, 7.599, 17.086], [0.684, 3.204, 15.335], [2.813, 0.406, 13.188], [2.303, 7.255, 20.519], [6.1, 8.596, 16.916], [5.798, 8.119, 18.644], [7.553, 6.615, 15.989], [3.824, 10.404, 14.997], [2.352, 8.486, 18.376], [7.553, 10.308, 15.854], [2.695, 10.085, 16.925], [4.071, 7.166, 18.574], [3.685, 2.259, 19.971], [1.223, 5.079, 16.245], [5.092, 3.44, 15.62], [0.441, 10.104, 18.728], [8.377, 1.291, 15.092], [0.502, 7.572, 18.907], [1.88, 6.976, 16.75], [1.163, 1.469, 16.686], [5.776, 7.126, 20.607], [7.772, 8.762, 14.918], [5.47, 6.982, 13.019], [5.76, 0.621, 15.652], [9.638, 5.184, 16.13], [9.209, 3.722, 13.576], [7.188, 3.866, 15.915], [3.709, 8.361, 14.831]]}, "structure_after_r2SCAN": {"cell_angstrom": [10.5, 10.5, 30.0], "elements": "O O O O O O Si O O O O Si O Si O O O O O O Si Si O O O Si O O Si Si O O Si O O O Si Si O O O Si O Si O Si O O O O O Si Si Si O O Si Si O Si O Si O Si O O O Si O O O Si O Hf Hf O O Hf O Hf Hf O O Hf O O Hf O O O O O Hf Hf Hf O O O O O O Hf O Hf O O O Hf O Hf O Hf Hf Hf O O Hf O O O O O O Hf O O O O O O O O Hf O O O Hf Hf O O Hf Hf O O O O O O O Nb Pa Pa Pa Nb O O O Pa Pa O O O O Pa O O O O O O O O", "tags": "0111001010010010101010111001010000101100101101000110011100100100110111011222112211222222211111112221222212221112211111212111122211211221212221111111111111111111111111111111", "positions_angstrom": [[5.513, 0.102, 5.596], [9.768, 0.486, 9.833], [9.571, 5.764, 12.067], [6.17, 7.191, 10.484], [1.048, 9.253, 6.359], [4.401, 6.578, 8.484], [4.307, 3.867, 9.702], [0.268, 1.223, 5.555], [6.368, 1.552, 12.46], [9.171, 1.807, 7.541], [7.974, 6.078, 5.427], [5.984, 3.12, 12.176], [6.774, 4.021, 6.405], [9.333, 6.546, 8.168], [8.319, -0.033, 11.914], [2.059, 8.61, 8.673], [10.076, 8.61, 11.224], [5.366, 3.629, 8.487], [9.265, 6.664, 9.753], [2.837, 3.448, 9.046], [5.103, 7.697, 9.407], [8.251, 4.642, 6.205], [3.932, 5.236, 10.552], [7.952, 7.644, 12.092], [0.924, 1.954, 19.802], [6.03, 10.327, 8.61], [4.247, 4.987, 6.442], [6.407, 0.277, 10.097], [10.263, 1.562, 8.693], [2.442, 8.464, 10.211], [8.074, 7.434, 7.614], [4.642, 2.486, 6.188], [9.298, 1.867, 5.921], [9.106, 3.44, 5.483], [0.32, 0.454, 12.317], [2.879, 0.58, 6.095], [6.756, 0.186, 11.675], [2.564, 5.662, 11.354], [4.71, 0.629, 8.069], [7.489, 8.835, 5.5], [5.15, 3.618, 13.504], [4.408, 0.924, 6.479], [1.916, 7.052, 10.801], [1.898, 0.548, 11.922], [7.22, 0.104, 7.556], [8.536, 4.757, 12.847], [5.75, 8.758, 8.373], [9.016, 5.047, 7.594], [2.831, 7.26, 6.539], [2.129, 1.933, 11.115], [2.002, 9.814, 10.901], [1.318, 0.357, 6.475], [1.547, 7.996, 7.266], [1.658, 3.161, 10.168], [2.85, 5.843, 12.92], [1.495, 4.48, 11.081], [7.268, 7.373, 6.18], [4.265, 6.544, 6.862], [5.99, 9.365, 12.261], [5.257, 3.793, 6.874], [1.049, 0.831, 8.012], [6.367, 7.777, 12.002], [5.643, 7.14, 6.22], [7.098, 10.354, 5.944], [5.028, 3.017, 10.884], [4.044, 8.457, 10.346], [0.276, 7.023, 7.548], [9.779, 10.235, 11.288], [2.172, 2.993, 17.504], [0.248, 2.909, 9.427], [8.124, 0.929, 5.283], [9.263, 7.181, 11.28], [0.61, 4.525, 18.993], [0.598, 1.487, 24.329], [0.598, 6.742, 24.327], [5.851, 2.64, 24.751], [9.097, 6.744, 20.307], [5.661, 2.989, 19.422], [9.352, 7.891, 24.752], [9.349, 9.326, 23.224], [0.458, 0.18, 20.561], [9.424, 9.412, 21.051], [2.343, 7.889, 24.754], [7.598, 6.743, 24.332], [7.598, 0.237, 22.743], [4.098, 0.237, 22.741], [2.348, 4.076, 23.231], [5.849, 7.891, 24.76], [9.349, 5.449, 24.701], [5.626, 5.543, 15.67], [6.159, 1.155, 20.001], [2.343, 9.834, 20.893], [7.58, -0.086, 20.66], [9.066, 2.819, 15.33], [9.532, 2.984, 19.305], [9.436, 4.313, 21.051], [7.602, 2.964, 22.936], [4.098, 5.488, 22.746], [0.601, 5.48, 22.748], [5.326, 2.695, 17.52], [0.6, 2.954, 22.938], [4.098, 6.739, 24.332], [5.845, 0.199, 24.698], [2.347, 9.324, 23.222], [7.264, 4.129, 11.989], [0.598, 8.204, 22.929], [2.351, 5.447, 24.702], [5.85, 4.08, 23.226], [8.543, 9.849, 17.43], [4.282, 0.076, 20.58], [1.27, -0.023, 15.245], [5.848, 9.328, 23.228], [9.352, 4.078, 23.23], [7.548, 5.481, 20.462], [4.096, 4.386, 19.195], [5.814, 4.234, 21.109], [2.405, 3.288, 19.485], [5.842, 9.526, 21.266], [2.346, 2.636, 24.759], [7.409, 8.823, 19.416], [4.099, 2.962, 22.941], [7.016, 6.144, 18.488], [2.272, 4.409, 21.141], [4.122, 5.797, 20.629], [9.763, 2.251, 17.456], [9.347, 0.197, 24.696], [4.099, 8.211, 22.943], [0.598, 0.23, 22.744], [7.965, 5.647, 14.103], [9.062, 1.305, 20.292], [7.597, 5.49, 22.748], [7.617, 3.698, 19.263], [9.345, 8.372, 18.734], [9.349, 2.639, 24.756], [5.846, 5.449, 24.7], [3.453, 1.517, 15.67], [7.599, 1.493, 24.325], [0.498, 5.861, 20.562], [7.598, 8.211, 22.941], [2.347, 0.194, 24.694], [4.097, 1.489, 24.327], [4.186, 6.26, 14.296], [4.455, 9.252, 19.108], [3.194, 4.652, 15.426], [9.172, 7.204, 17.191], [0.741, 2.834, 15.421], [2.976, 0.319, 13.102], [2.43, 6.902, 20.587], [6.265, 8.101, 16.949], [5.9, 7.738, 18.699], [7.702, 6.298, 16.033], [3.68, 10.09, 15.001], [2.441, 8.183, 18.56], [7.648, 9.918, 15.803], [2.739, 9.754, 17.163], [4.168, 6.838, 18.658], [3.773, 1.911, 19.969], [1.242, 4.759, 16.388], [5.069, 3.293, 15.61], [0.479, 9.815, 18.734], [8.649, 0.845, 15.107], [0.582, 7.339, 19.122], [1.885, 6.583, 17.012], [1.228, 1.15, 16.744], [5.892, 6.78, 20.651], [8.006, 8.313, 15.006], [5.556, 6.923, 13.078], [5.821, -0.022, 15.49], [9.608, 4.778, 16.151], [9.288, 3.492, 13.496], [7.181, 3.346, 15.68], [3.618, 8.031, 14.916]]}, "run_times": ["melt and quench of 2 cells with the learned potential PET-MAD, 64 runs (172 atoms): 2,257 to 5,533 s each on 4 vCPUs (AMD EPYC, Intel Xeon).", "r²SCAN relaxation, 128 runs (172 atoms): 308 to 2,374 s each on 16 vCPUs (AMD EPYC, Intel Xeon).", "HSE06 single point, 4 runs (172 atoms): 555 to 691 s each on 16 vCPUs (AMD EPYC)."]}